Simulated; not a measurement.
{"formula": "Ho3ReB7", "space_group": "Cmcm", "property": "magnetic moments under pressure", "method": {"name": "r²SCAN, from cells of slightly less and more volume with the shape and atoms relaxed, at 0 K", "program": "our DFT code", "known_error": "In our tests of r²SCAN on three strongly magnetic metals, the net moment's fall with pressure was within 12% of the measured one in two of them, but three times too small in YFe₂, and in 29 crystals whose d ln m/d ln V was 1 or more, another meta-GGA found no magnetic order in half, and typically differed by a factor of two in the rest; none of those tests used our PAW files with 4f in the core."}, "notes": ["The values leave out spin–orbit coupling.", "The remaining notes are on the crystal's structure and ground state.", "Ho is calculated as trivalent, with its 4f electrons held in the core, so their moment and levels are left out. Its PAW file is pslibrary's, regenerated with an added f projector that was set by agreement with VASP."], "caution": "Some of these results are doubtful; see the notes after them.", "values": {"log_moment_slope_with_log_volume": null, "hydrostatic_bulk_modulus_GPa": 173}, "structure": {"cell": {"a": 3.515, "b": 15.692, "c": 9.309}, "sites": [["Ho", "4c", 0, 0.2421, 0.25], ["Ho", "8f", 0, 0.1051, 0.5597], ["Re", "4c", 0, 0.0531, 0.25], ["B", "4c", 0, 0.456, 0.25], ["B", "8f", 0, 0.2727, 0.5342], ["B", "8f", 0, 0.368, 0.6504], ["B", "8f", 0, 0.4797, 0.5955]], "relaxed_in": "r²SCAN", "starting_structure": "a calculated one from the Materials Project"}, "ground_state": {"method": "r²SCAN", "program": "our DFT code", "energy_above_hull_meV_per_atom": 0, "magnetic_order_without_4f_moments": "ferromagnetic", "kind_of_order_is_decided_in_this_method": false}, "notes_on_the_results": {"notes": ["With 2% less and more volume (steps of 0.02 in ln V), and the shape and atoms relaxed, in the same magnetic order, the pressure changes by +3.54 and −3.38 GPa, which is a bulk modulus of 173 GPa. Each 1% of volume changes a by 0.45%, b by 0.32% and c by 0.23%.", "The moments are too weak for a slope, at 0.025 μB per atom. From the squeezed cell to the stretched one, the integral of the spin density's size is 0.038, 0.025 and 0.000 μB per atom.", "Its elastic constants didn't settle whether the structure is mechanically stable, and these results are for it with its symmetry kept.", "The remaining notes are on the crystal's structure and ground state.", "The magnetic order is undecided, since the lowest states are too close to rank with confidence. DFT often gives a metal weak moments, outside its 4f shells, that the real one lacks, so this one's may not be real. In the real crystal, ordered 4f spins can induce such weak moments, and set their order.", "A further run with spin–orbit coupling ended with markedly other moments than the ground state's, which may or may not be the coupling's doing."]}, "run_times": {"this_property": ["Our DFT code, r²SCAN relaxation in a fixed cell, 11 runs (22 atoms, 432 k-points, spin-polarised): from 82 s (2 steps) to 4.1 min (5 steps) on 16 vCPUs (AMD EPYC), summing to 27 min."]}}